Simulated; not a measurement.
{"material": "amorphous SiO₂/largely crystalline HfO₂ with an oxide layer of 75% Mg and 25% W", "family": "dipole layers between amorphous silica and largely crystalline hafnia", "design": {"dopant": "Mg", "codopant": "W", "share": 25}, "added_cations_1e14_per_cm2": {"Mg": 5.44, "W": 1.81}, "method": "Learned potentials made this structure. NEP89 quenched the two films, and PET-MAD relaxed them, and then, with every mass set to 25 u, melted the middle of the stack at 5000 K, held it at 3200 K for 4.5 ps, cooled it to 1400 K in 9 ps and then to 100 K, and relaxed it. r²SCAN at 500 eV (PAW, Γ point, dipole correction) then relaxed it for up to 12 steps, towards 0.12 eV/Å. Atoms tagged 0 stayed where the potentials put them, and those tagged 2 moved as one body. The undoped stacks' and crystalline oxides' values were calculated beforehand in the DFT code, with the same PAW files. A threshold shift is the vacuum step of a blank, which is the same stack with a layer of HfO₂, less this stack's.", "check_against_measurements": "This method missed its check: for six elements, differences between mean shifts were 0.32 V off, where 0.25 was allowed and predicting no change gives 0.44. That supports a large change's direction, and not its size. The other quantities are unchecked. No measured shift was compared for W.", "limits": "There is no silicon channel, gate metal or fixed charge, and the layer was put at the interface by hand. The potentials have no explicit long-range electrostatics. PET-MAD's energies favour large dipoles more than r²SCAN's do, so it probably exaggerates differences between layers. The slab's free faces can set its gap. The melt's height is fixed by an assumed volume for each oxide, which the added thickness mostly repeats.", "note": "This is one small glass. Its step scatters from glass to glass by 0.6 to 1.2 V, depending on the layer, so only the mean of many is a prediction. A state's shares are as the DFT code divides it among the atoms, and another division would give other shares.", "zero_of_the_shifts": "The blank only adds HfO₂ to HfO₂, which should shift nothing, yet its vacuum step lies 0.26 ± 0.05 V from that of the stack with no layer, for an unknown cause. So the zero of these shifts is unsure by about that much, and those from the blank were mostly more negative than the measured ones. This layer's mean shift is negative from the blank and positive from the stack with no layer, so the calculation doesn't show which way it moves a threshold.", "threshold_shift_of_all_cells_V": {"mean": -0.252, "standard_error": 0.067, "cells": 127, "mean_from_the_stack_with_no_layer": 0.016}, "r2SCAN": {"vacuum_step_hafnia_less_silica_eV": -1.776, "slab_gap_eV": 2.625, "highest_filled_state_shares": {"O": 0.94, "Si": 0.04, "Hf": 0.0, "W": 0.0, "Mg": 0.02}, "lowest_empty_state_shares": {"O": 0.41, "Si": 0.01, "Hf": 0.02, "W": 0.55, "Mg": 0.01}, "threshold_shift_V": 0.354, "largest_force_left_eV_per_angstrom": 0.076, "dopants": {"Mg": {"effective_coordination_number": 4.18, "oxygen_bond_angstrom": 1.997, "share_of_its_oxygens_on_Si": 0.48, "share_of_its_oxygens_on_Hf": 0.48}, "W": {"effective_coordination_number": 3.92, "oxygen_bond_angstrom": 1.79, "share_of_its_oxygens_on_Si": 0.12, "share_of_its_oxygens_on_Hf": 0.5}}, "Si_O_Si_bridges": 44, "oxygens_on_one_Si": 9, "O_O_bonds": 0}, "structure_from_the_learned_potentials": {"cell_angstrom": [10.5, 10.5, 29.0], "elements": "O O Si O O O O O O Si Si O Si Si Si O O O Si O O O Si O O O Si Si O O Si O O O Si O Si O O Si O O O O O Si O Si O Si Si O O Si Si Si O O O O O Si O O O O Si Si O O O O Hf Hf O Hf O O Hf O Hf O O Hf Hf O Hf O Hf O O O O O O Hf O O O O O Hf O Hf O O Hf Hf O O Hf O O O O O O O O O Hf O O O O Hf O O Hf Hf Hf O O Hf O Hf Hf O O O O O Hf O W O Mg Mg O O O O O Mg O O O O Mg O W Mg O Mg", "tags": "10000100011111010100010000011110100100011101110110011100100100010010101011121212111122212122221111112211112121212221212212112212111122222222112211111111111111111111", "positions_angstrom": [[5.0, 4.476, 10.291], [2.27, 1.735, 8.525], [4.449, 5.534, 6.328], [8.019, 7.15, 5.335], [8.524, 3.012, 6.559], [8.661, 5.201, 10.637], [5.318, 6.712, 5.587], [0.569, 9.319, 8.775], [6.514, 10.289, 7.825], [3.096, 0.838, 9.65], [4.128, 7.775, 12.945], [6.022, 8.453, 9.993], [9.723, 4.779, 13.887], [3.058, 0.233, 12.524], [6.81, 8.898, 8.643], [0.83, 4.796, 13.682], [5.598, 1.404, 5.962], [8.353, 9.018, 9.251], [6.651, 0.181, 6.227], [6.735, 7.722, 7.533], [9.37, 0.597, 7.979], [4.502, 0.952, 12.593], [8.494, 4.187, 7.672], [1.124, 5.967, 8.451], [9.398, 8.479, 7.026], [2.342, 7.92, 7.304], [1.857, 1.486, 6.937], [9.608, 3.975, 10.279], [4.581, 1.383, 10.1], [2.49, 6.902, 13.152], [8.234, 2.399, 12.324], [7.057, 4.287, 8.372], [3.262, 4.526, 12.56], [2.818, 5.676, 6.234], [5.484, 4.293, 8.717], [9.168, 6.346, 13.431], [4.62, 2.615, 6.46], [8.17, 0.663, 5.79], [8.886, 5.684, 7.256], [6.548, 8.996, 11.465], [0.453, 7.082, 10.88], [8.03, 8.499, 11.889], [1.88, 10.378, 6.706], [2.814, 5.944, 10.367], [2.967, 5.487, 15.23], [1.231, 5.874, 10.072], [4.791, 5.529, 7.923], [2.405, 5.351, 13.714], [6.594, 0.089, 11.204], [1.972, 9.331, 7.939], [1.638, 6.504, 6.984], [9.212, 2.59, 11.038], [7.144, 6.455, 15.926], [3.985, 5.311, 11.284], [9.27, 1.555, 6.655], [6.573, 7.714, 5.913], [4.735, 6.584, 11.972], [0.367, 1.914, 6.378], [4.869, 4.063, 5.728], [6.631, 2.516, 11.812], [4.868, 2.918, 8.062], [9.285, 6.987, 6.374], [3.149, 9.836, 8.931], [8.736, 3.695, 13.262], [9.59, 3.572, 8.7], [6.321, 9.27, 5.44], [5.583, 1.326, 11.42], [9.541, 9.507, 8.282], [2.329, 0.673, 11.113], [3.066, 2.214, 6.14], [0.664, 4.434, 10.567], [0.346, 6.641, 5.982], [3.595, 7.101, 16.334], [4.838, 4.777, 19.528], [10.087, 0.419, 19.868], [3.107, 0.75, 22.128], [6.708, 0.504, 20.043], [8.356, 9.841, 21.649], [4.814, 9.759, 19.511], [6.605, 7.436, 23.662], [10.116, 1.353, 17.946], [9.265, 4.96, 15.436], [5.303, 8.24, 16.964], [6.829, 1.763, 18.446], [10.106, 5.997, 22.139], [3.102, 4.623, 23.613], [8.36, 3.332, 23.235], [6.447, 2.8, 16.606], [4.858, 8.584, 23.233], [8.68, 2.855, 18.158], [1.358, 7.113, 21.847], [4.855, 1.868, 21.842], [4.857, 7.115, 21.844], [3.104, 9.873, 23.596], [1.259, 5.91, 17.939], [8.359, 9.518, 19.5], [3.223, 8.604, 19.221], [10.132, 5.477, 19.933], [8.224, 5.571, 18.035], [3.416, 2.173, 16.344], [10.105, 7.435, 23.662], [3.106, 5.996, 22.139], [8.328, 8.093, 18.057], [1.53, 4.636, 19.419], [4.916, 0.852, 18.154], [3.366, 3.419, 19.175], [6.606, 6.0, 22.136], [2.905, 1.726, 18.274], [10.11, 2.183, 23.656], [0.164, 9.093, 13.658], [8.356, 8.587, 23.234], [10.404, 0.676, 16.086], [8.361, 4.592, 21.656], [1.36, 1.867, 21.837], [1.352, 9.839, 21.649], [6.412, 8.557, 19.53], [6.609, 9.879, 23.605], [2.217, 8.517, 16.12], [4.862, 9.84, 21.65], [10.111, 4.625, 23.613], [1.506, 9.516, 19.592], [3.106, 2.18, 23.662], [6.503, 5.945, 19.971], [5.096, 3.058, 14.211], [4.852, 4.589, 21.656], [4.856, 3.332, 23.237], [10.366, 8.338, 19.45], [6.607, 4.626, 23.607], [1.14, 9.927, 15.168], [6.564, 7.036, 18.122], [9.941, 6.727, 18.275], [3.095, 5.77, 20.078], [8.355, 7.116, 21.845], [10.108, 0.748, 22.129], [6.606, 2.186, 23.658], [1.357, 8.583, 23.233], [6.606, 0.75, 22.13], [3.109, 7.433, 23.665], [10.106, 9.877, 23.604], [8.358, 1.867, 21.842], [1.036, 2.795, 18.47], [3.084, 0.576, 20.031], [1.359, 3.332, 23.235], [1.357, 4.588, 21.654], [8.606, 7.058, 15.126], [3.115, 9.061, 12.38], [5.875, 8.968, 15.105], [1.27, 8.142, 12.298], [8.26, 0.319, 17.983], [5.561, 8.736, 12.734], [5.553, 0.404, 15.179], [7.892, 8.659, 14.674], [2.282, 0.478, 13.917], [8.85, 9.768, 13.214], [1.515, 0.222, 17.993], [6.366, 3.375, 19.456], [4.435, 7.71, 14.577], [4.82, 5.835, 17.79], [8.158, 4.437, 19.672], [8.481, 1.082, 13.15], [5.077, 2.062, 15.577], [8.994, 6.908, 11.303], [9.974, 7.434, 16.179], [8.053, 4.132, 16.704]]}, "structure_after_r2SCAN": {"cell_angstrom": [10.5, 10.5, 29.0], "elements": "O O Si O O O O O O Si Si O Si Si Si O O O Si O O O Si O O O Si Si O O Si O O O Si O Si O O Si O O O O O Si O Si O Si Si O O Si Si Si O O O O O Si O O O O Si Si O O O O Hf Hf O Hf O O Hf O Hf O O Hf Hf O Hf O Hf O O O O O O Hf O O O O O Hf O Hf O O Hf Hf O O Hf O O O O O O O O O Hf O O O O Hf O O Hf Hf Hf O O Hf O Hf Hf O O O O O Hf O W O Mg Mg O O O O O Mg O O O O Mg O W Mg O Mg", "tags": "10000100011111010100010000011110100100011101110110011100100100010010101011121212111122212122221111112211112121212221212212112212111122222222112211111111111111111111", "positions_angstrom": [[5.037, 4.424, 10.285], [2.27, 1.735, 8.525], [4.449, 5.534, 6.328], [8.019, 7.15, 5.335], [8.524, 3.012, 6.559], [8.697, 5.112, 10.676], [5.318, 6.712, 5.587], [0.569, 9.319, 8.775], [6.514, 10.289, 7.825], [3.103, 0.829, 9.633], [4.168, 7.678, 12.928], [6.016, 8.396, 9.973], [9.778, 4.719, 13.739], [3.119, 0.128, 12.453], [6.81, 8.898, 8.643], [0.873, 4.718, 13.498], [5.598, 1.404, 5.962], [8.352, 9.016, 9.246], [6.651, 0.181, 6.227], [6.735, 7.722, 7.533], [9.37, 0.597, 7.979], [4.548, 0.876, 12.52], [8.494, 4.187, 7.672], [1.124, 5.967, 8.451], [9.398, 8.479, 7.026], [2.342, 7.92, 7.304], [1.857, 1.486, 6.937], [9.662, 3.919, 10.275], [4.603, 1.341, 10.046], [2.544, 6.821, 13.084], [8.267, 2.34, 12.239], [7.057, 4.287, 8.372], [3.31, 4.431, 12.495], [2.818, 5.676, 6.234], [5.484, 4.293, 8.717], [9.207, 6.277, 13.263], [4.62, 2.615, 6.46], [8.17, 0.663, 5.79], [8.886, 5.684, 7.256], [6.562, 8.918, 11.443], [0.48, 7.017, 10.832], [8.053, 8.431, 11.83], [1.88, 10.378, 6.706], [2.857, 5.899, 10.345], [2.974, 5.361, 15.134], [1.275, 5.817, 10.05], [4.791, 5.529, 7.923], [2.433, 5.26, 13.618], [6.61, 0.006, 11.161], [1.972, 9.331, 7.939], [1.638, 6.504, 6.984], [9.307, 2.509, 11.004], [7.212, 6.406, 15.635], [4.027, 5.254, 11.257], [9.27, 1.555, 6.655], [6.573, 7.714, 5.913], [4.798, 6.5, 11.959], [0.367, 1.914, 6.378], [4.869, 4.063, 5.728], [6.694, 2.449, 11.66], [4.868, 2.918, 8.062], [9.285, 6.987, 6.374], [3.149, 9.836, 8.931], [8.742, 3.625, 13.208], [9.59, 3.572, 8.7], [6.321, 9.27, 5.44], [5.624, 1.264, 11.338], [9.541, 9.507, 8.282], [2.349, 0.633, 11.094], [3.066, 2.214, 6.14], [0.721, 4.372, 10.534], [0.346, 6.641, 5.982], [3.531, 6.924, 16.304], [4.999, 4.497, 19.127], [10.257, 0.193, 19.462], [3.267, 0.47, 21.693], [6.828, 0.234, 19.603], [8.517, 9.562, 21.214], [4.984, 9.407, 18.89], [6.766, 7.156, 23.228], [10.224, 1.199, 17.591], [9.422, 4.926, 15.296], [5.358, 8.275, 16.989], [6.949, 1.524, 18.054], [10.267, 5.717, 21.704], [3.263, 4.343, 23.178], [8.52, 3.053, 22.801], [6.542, 2.708, 16.307], [5.018, 8.304, 22.798], [8.802, 2.67, 17.8], [1.518, 6.834, 21.412], [5.016, 1.588, 21.407], [5.017, 6.836, 21.41], [3.265, 9.594, 23.161], [1.502, 5.797, 17.57], [8.504, 9.294, 19.098], [3.301, 8.284, 18.746], [10.314, 5.226, 19.496], [8.36, 5.375, 17.7], [3.541, 2.095, 15.98], [10.265, 7.156, 23.227], [3.267, 5.717, 21.704], [8.465, 7.885, 17.656], [1.7, 4.417, 19.01], [5.05, 0.657, 17.704], [3.518, 3.166, 18.784], [6.766, 5.72, 21.701], [3.041, 1.503, 17.861], [10.271, 1.903, 23.221], [0.206, 8.98, 13.506], [8.517, 8.307, 22.799], [10.384, 0.586, 15.729], [8.522, 4.312, 21.221], [1.521, 1.587, 21.402], [1.512, 9.559, 21.214], [6.622, 8.284, 19.269], [6.769, 9.599, 23.17], [2.203, 8.332, 16.0], [5.022, 9.56, 21.215], [10.272, 4.346, 23.178], [1.652, 9.29, 19.133], [3.267, 1.9, 23.228], [6.658, 5.666, 19.58], [5.284, 3.017, 13.905], [5.012, 4.31, 21.222], [5.016, 3.053, 22.802], [10.504, 8.111, 19.046], [6.767, 4.346, 23.172], [1.178, 9.773, 15.049], [6.722, 6.811, 17.834], [10.105, 6.511, 17.868], [3.273, 5.517, 19.658], [8.516, 6.836, 21.41], [10.269, 0.468, 21.694], [6.767, 1.906, 23.224], [1.517, 8.303, 22.799], [6.767, 0.47, 21.696], [3.269, 7.154, 23.23], [10.266, 9.597, 23.169], [8.518, 1.587, 21.408], [1.184, 2.603, 18.08], [3.235, 0.264, 19.553], [1.52, 3.052, 22.8], [1.517, 4.308, 21.219], [8.688, 7.074, 14.9], [3.196, 8.964, 12.276], [5.917, 8.876, 14.977], [1.347, 8.062, 12.194], [8.396, 0.114, 17.599], [5.613, 8.64, 12.741], [5.718, 0.316, 14.9], [7.977, 8.683, 14.568], [2.373, 0.321, 13.866], [8.928, 9.748, 13.091], [1.622, 0.024, 17.504], [6.519, 3.106, 19.107], [4.444, 7.612, 14.571], [4.984, 5.66, 17.449], [8.316, 4.168, 19.264], [8.472, 1.033, 13.08], [5.212, 1.978, 15.241], [9.026, 6.865, 11.209], [10.144, 7.372, 15.868], [8.161, 3.951, 16.363]]}, "run_times": ["melt and quench of 2 cells with the learned potential PET-MAD, 64 runs (164 atoms): 1,999 to 5,488 s each on 4 vCPUs (AMD EPYC, Intel Xeon).", "r²SCAN relaxation, 128 runs (164 atoms): 104 to 896 s each on 16 vCPUs (AMD EPYC, Intel Xeon).", "HSE06 single point, 4 runs (164 atoms): 408 to 715 s each on 16 vCPUs (AMD EPYC, Intel Xeon)."]}